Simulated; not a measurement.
{"material": "amorphous Nb₂O₅", "defect": "Sc in place of Nb", "method": "These results are calculated by density functional theory, in the hybrid HSE06 unless a key names another functional. The film is modelled by 6 periodic cells, with no surface, which were chosen from 8 for a low energy and a wide gap. First the learned potential PET-MAD-S 1.6 quenched them from the melt at about 60 K/ps, with springs to keep hot anions from pairing. r²SCAN then aged each by keeping whichever of over 100 local disturbances lowered it, and r²SCAN+rVV10 relaxed it to zero stress. Plain r²SCAN then relaxed its atoms once more. Each site is a random Nb atom of a cell. The film only relaxes about the defect, and isn't melted or annealed with it, so an impurity that was there during growth may be bonded otherwise. Our plane-wave PAW DFT code relaxed each charge at fixed volume and spin, first in r²SCAN (500 eV) from distorted starts and from the neighbouring charges' structures, and then in HSE06 (450 eV) from the best of those, at Γ. Spin–orbit coupling and zero-point motion are left out. Charged cells have Kumagai and Oba's correction, and vertical levels that of Gake et al., both in our own code, with the film's dielectric constants from perturbation theory in r²SCAN, at Γ in one to three of its cells.", "known_error": "In our tests, mostly on vacancies, H and main-group guests in oxides and nitrides, a site's thermodynamic level in HSE06 moved by 0.05 eV in VASP at the same structures (root mean square), by 0.2 in a cell four times as large, and by 0.2 with 60% more starts, which moved a mean of six sites by 0.1. Most hardly moved, and a few by 1 eV or more. Those starts moved HSE06's vertical levels by 0.4 eV, and formation energies in both HSE06 and r²SCAN by 0.2, apart from two sites in Si₃N₄. Where we compared them, HSE06's gaps of such cells lay from about 1.5 eV under measured ones (SiO₂ and AlN) to about 1 over (Nb₂O₅), so whether a level near an edge is in a real film's gap isn't settled.", "check_against_measurements": "In HSE06, eleven vertical levels in amorphous oxides were 0.9 eV from measured absorption, photoemission and detrapping energies (root mean square), which misses our bar of 0.6, though an absorption also has the attraction that these leave out. The error in a change was 1.2 eV, against 2.1 for predicting none. HSE06's thermodynamic levels in two silicate glasses failed against redox potentials in melts: under 80% of pairs were in order, and changes were worse than predicting none. A melt compensates each charge and these cells don't, and the errors follow the defect's charge, by about 1 eV for each unit.", "warnings": ["Some of these results are doubtful; see the notes after them."], "definitions": "A level is the Fermi level at which two relaxed charges are equal in energy, whatever barrier lies between them. A vertical level keeps the atoms of its first charge, and has no attraction between electron and hole. Each method's edges are its own highest filled and lowest empty levels of the same cell with nothing added. They can be tail states, and they and the film's own traps can lie on the miscoordinated atoms that a fast quench leaves. U is the level at which a charge gains an electron less that at which it loses one. It is given only at sites where every carrier is on or beside the defect, and the spin on the Sc changes in both steps with no bond between anions made or broken, so its mean needn't be the difference of the mean levels. A carrier counts as spread if under about half of it lies in a sphere of 15 atoms' volume. So small a cell can't hold a shallow, hydrogen-like state. A state with no unpaired electron is spin-restricted. Each method has its own state of each charge, which is the lowest that it found, except that one with a spread carrier has to be 0.7 eV lower to count, and one with a carrier trapped elsewhere 0.5 eV. Charges that weren't tried can be lower, as the film itself can trap further carriers. A bond is any contact within 0.45 Å of the covalent radii's sum that no third atom bridges at over 80°. Formation energies have the Fermi level at the method's own valence edge, and exchange atoms with hcp Sc and bcc Nb. They leave out what the glass itself gained, where undoing the defect shows a gain. If the Sc held all the change, its formal valence would be the charge plus 5. An atom's spin or share is that in its Voronoi cell.", "charges_tried": ["0", "−1", "−2"], "site": "1 of 6", "place_angstrom": [8.28, 1.23, 5.79], "bonds_of_the_Nb_that_was_there_in_r2scan": "O at 1.83, O at 1.92, O at 1.93, O at 1.95, O at 2.15, O at 2.42 Å", "the_host_cells_atoms_by_number_of_bonds_in_r2scan": {"Nb": {"5": 5, "6": 20, "7": 5}, "O": {"2": 46, "3": 28, "4": 1}}, "structure_before_relaxing_made_from_the_r2scan_host": {"lattice_angstrom": [[11.512, -0.015, 0.574], [-0.01, 10.748, 0.64], [0.573, 0.649, 11.351]], "positions_angstrom": {"Nb1": [6.66, 9.51, 2.52], "Nb2": [5.42, 9.87, 7.7], "Nb3": [1.35, 2.4, 8.86], "Nb4": [9.35, 10.82, 0.12], "Nb5": [4.85, 7.41, 5.69], "Nb6": [1.37, 9.52, 9.82], "Nb7": [2.93, 7.28, 12.13], "Nb8": [1.31, 6.14, 6.34], "Nb9": [6.07, 6.37, 10.17], "Nb10": [9.18, 4.32, 4.48], "Nb11": [0.21, 3.39, 5.44], "Nb12": [8.45, 7.42, 4.72], "Nb13": [11.64, 7.8, 3.93], "Nb14": [4.45, 2.54, 7.27], "Nb15": [4.84, 9.69, 11.32], "Nb16": [7.38, 2.85, 9.11], "Nb17": [4.88, 6.33, 2.7], "Nb18": [8.22, 8.67, 9.58], "Nb19": [0.41, 5.66, 10.1], "Nb20": [8.89, 1.68, 2.22], "Nb21": [4.58, 11.41, 5.07], "Nb22": [0.83, 11.32, 3.8], "Nb23": [3.16, 1.67, 0.41], "Nb24": [9.33, 5.88, 8.01], "Nb25": [3.36, 6.82, 8.75], "Nb26": [10.09, 7.29, 0.98], "Nb27": [10.92, 9.35, 7.28], "Nb28": [5.66, 3.29, 1.01], "Nb29": [5.6, 3.68, 4.57], "O30": [0.55, 2.57, 7.08], "O31": [9.12, 7.92, 11.44], "O32": [4.17, 7.73, 4.01], "O33": [11.04, 6.0, 12.29], "O34": [8.21, 5.82, 3.73], "O35": [5.47, 10.42, 3.51], "O36": [7.19, 9.56, 8.24], "O37": [9.99, 12.15, 1.37], "O38": [10.49, 0.82, -1.7], "O39": [3.96, 7.71, 1.37], "O40": [9.75, 2.8, 5.75], "O41": [4.13, 2.53, 5.24], "O42": [11.93, 7.79, 10.79], "O43": [4.77, 5.55, 8.98], "O44": [2.79, 2.76, 10.28], "O45": [1.93, 0.61, 9.08], "O46": [2.37, 6.08, 10.71], "O47": [7.7, 6.59, 9.14], "O48": [9.35, 10.58, 6.9], "O49": [2.84, 3.19, 7.82], "O50": [5.41, 2.15, 3.33], "O51": [1.75, 4.51, 5.46], "O52": [2.94, 11.13, 4.53], "O53": [3.98, 11.17, 11.95], "O54": [4.82, 10.13, 9.47], "O55": [0.87, 9.41, 3.04], "O56": [3.27, 6.6, 6.67], "O57": [9.48, 3.37, 2.92], "O58": [10.19, 8.12, 5.31], "O59": [9.85, 7.58, 2.89], "O60": [4.17, 11.39, 7.31], "O61": [8.54, 4.27, 8.42], "O62": [0.89, 2.18, 4.26], "O63": [4.3, 7.54, 10.4], "O64": [8.35, 1.92, 10.3], "O65": [7.4, 3.32, 4.95], "O66": [10.93, 4.8, 4.67], "O67": [11.14, 9.9, 11.85], "O68": [8.16, 10.55, 1.92], "O69": [0.44, 10.28, 5.51], "O70": [10.45, 5.92, 9.6], "O71": [6.74, 7.34, 5.71], "O72": [7.89, 1.93, 7.56], "O73": [4.99, 5.6, 4.65], "O74": [9.43, 8.01, 8.16], "O75": [6.58, 8.27, 10.51], "O76": [-0.81, 0.88, 2.57], "O77": [0.7, 6.99, 1.65], "O78": [1.66, 5.92, 8.36], "O79": [6.46, 0.56, 5.78], "O80": [6.72, 4.38, 10.44], "O81": [8.93, 10.21, 10.26], "O82": [5.55, 2.26, 8.82], "O83": [5.95, 6.1, 12.02], "O84": [4.77, 9.42, 5.85], "O85": [6.32, 7.53, 2.49], "O86": [0.52, 3.81, 9.87], "O87": [3.72, 3.36, 1.14], "O88": [3.06, 5.69, 2.24], "O89": [11.55, 9.89, 8.91], "O90": [4.96, 7.95, 7.81], "O91": [5.75, 4.5, 2.75], "O92": [1.84, 1.26, 1.68], "O93": [11.93, 7.75, 7.34], "O94": [2.58, 9.11, 11.28], "O95": [8.25, 1.01, 3.88], "O96": [8.87, 5.9, 6.17], "O97": [5.19, 1.59, 0.39], "O98": [5.5, 3.93, 6.63], "O99": [2.48, 8.59, 8.67], "O100": [11.13, 5.18, 7.26], "O101": [6.44, 10.24, 12.13], "O102": [7.82, 9.0, 4.05], "O103": [1.27, 6.96, 4.52], "O104": [7.43, 2.61, 1.48], "Sc105": [8.28, 1.23, 5.79]}}, "gap_in_hse06_ev": 4.23, "gap_in_r2scan_ev": 3.12, "levels": [{"charges": "0/−1", "above_valence_edge_in_hse06_ev": 2.35, "below_conduction_edge_in_hse06_ev": 1.89, "above_valence_edge_in_r2scan_ev": 1.43, "notes_on_hse06": ["Here the spin changes on the atoms beside the Sc, and hardly on the Sc itself."]}, {"charges": "−1/−2", "above_valence_edge_in_hse06_ev": 0.89, "below_conduction_edge_in_hse06_ev": 3.34, "above_valence_edge_in_r2scan_ev": 0.24, "notes_on_hse06": ["Here the spin changes on the atoms beside the Sc, and hardly on the Sc itself."]}, {"charges": "0/−2", "above_valence_edge_in_hse06_ev": 1.62, "below_conduction_edge_in_hse06_ev": 2.61, "above_valence_edge_in_r2scan_ev": 0.84}], "vertical_levels": [{"from_charge": "−1", "to_charge": "−2", "above_valence_edge_in_hse06_ev": 2.75, "below_conduction_edge_in_hse06_ev": 1.48}], "states_in_hse06": [{"charge": "0", "unpaired_electrons": 0, "carriers": "on or beside the defect", "lowest_of_the_charges_tried_at_fermi_levels": "below 1.62 eV", "formation_energy_in_r2scan_ev": 1.56, "bonds_of_the_added_Sc": "O at 2.04, O at 2.06, O at 2.07, O at 2.15, O at 2.24, O at 2.42 Å", "new_bonds_between_anions": ["O61–O72 at 1.43 Å"], "other_minima": [{"uncorrected_energy_over_this_in_hse06_ev": 0.25, "unpaired_electrons": 0}, {"uncorrected_energy_over_this_in_hse06_ev": 0.46, "unpaired_electrons": 0}], "unpaired_electrons_tried_in_either_method": [0, 2], "starts": {"HSE06": 3, "r²SCAN": 29}, "largest_force_ev_per_angstrom": 0.019, "relaxed_positions_of_atoms_that_moved_over_0.15_angstrom": {"Nb1": [6.6, 9.3, 2.27], "Nb2": [5.28, 10.07, 7.6], "Nb3": [1.38, 2.31, 8.99], "Nb6": [1.22, 9.47, 9.75], "Nb9": [6.24, 6.21, 10.03], "Nb10": [9.31, 4.62, 4.6], "Nb11": [0.32, 3.26, 5.68], "Nb12": [8.31, 7.54, 4.9], "Nb13": [11.49, 7.76, 3.93], "Nb14": [4.37, 2.47, 7.13], "Nb15": [4.6, 9.67, 11.28], "Nb16": [7.0, 2.62, 9.59], "Nb18": [8.05, 8.72, 9.55], "Nb20": [8.93, 1.93, 2.45], "Nb21": [4.77, 11.38, 4.75], "Nb24": [9.78, 6.34, 7.97], "Nb25": [3.48, 6.96, 8.56], "Nb27": [10.77, 9.52, 7.14], "O30": [0.55, 2.32, 7.19], "O32": [4.42, 7.86, 3.84], "O33": [10.86, 5.97, 12.25], "O34": [8.06, 5.97, 3.95], "O35": [5.59, 10.58, 3.21], "O36": [7.03, 9.72, 8.32], "O37": [9.73, 11.87, 1.6], "O38": [10.52, 0.82, -1.51], "O39": [3.99, 7.57, 1.21], "O40": [9.96, 3.14, 5.75], "O41": [4.25, 2.4, 5.11], "O43": [5.1, 5.72, 8.67], "O45": [1.88, 0.52, 9.29], "O46": [2.06, 5.72, 11.25], "O47": [7.91, 6.57, 9.11], "O48": [9.52, 10.8, 6.98], "O50": [5.53, 2.3, 3.19], "O52": [3.09, 11.15, 4.33], "O53": [3.93, 11.17, 12.1], "O54": [4.72, 9.99, 9.48], "O55": [0.6, 9.44, 3.09], "O56": [3.26, 6.66, 6.45], "O57": [9.55, 3.59, 3.04], "O58": [10.06, 8.31, 5.38], "O60": [3.88, 11.32, 7.45], "O61": [7.98, 3.66, 8.27], "O62": [1.0, 2.13, 4.42], "O63": [4.0, 7.09, 10.35], "O64": [8.3, 1.71, 10.44], "O66": [10.75, 5.63, 4.4], "O67": [11.17, 9.78, 11.74], "O68": [8.19, 9.82, 1.65], "O70": [10.42, 5.68, 9.58], "O71": [6.7, 7.33, 5.95], "O72": [7.98, 2.31, 7.82], "O74": [9.29, 8.27, 8.1], "O75": [6.42, 8.09, 10.39], "O76": [-0.74, 1.11, 2.74], "O78": [1.84, 5.98, 8.39], "O79": [6.23, 0.78, 5.87], "O80": [6.94, 4.39, 10.5], "O82": [5.46, 2.01, 8.62], "O83": [5.88, 5.9, 11.96], "O84": [4.93, 9.52, 5.68], "O85": [6.37, 7.39, 2.18], "O87": [3.81, 3.13, 1.42], "O90": [4.79, 8.13, 7.6], "O91": [5.88, 4.6, 2.76], "O93": [11.4, 7.4, 7.51], "O96": [8.93, 5.87, 6.37], "O97": [5.19, 1.78, -0.05], "O98": [5.34, 3.93, 6.54], "O100": [11.24, 5.02, 7.25], "O101": [6.29, 10.18, 11.96], "O102": [7.54, 8.89, 4.06], "O103": [1.2, 7.2, 4.71], "Sc105": [8.17, 1.51, 5.83]}}, {"charge": "−1", "unpaired_electrons": 1, "carriers": "on or beside the defect", "formation_energy_in_r2scan_ev": 2.99, "correction_included_in_hse06_ev": 0.07, "bonds_of_the_added_Sc": "O at 2.01, O at 2.01, O at 2.04, O at 2.10, O at 2.37, O at 2.50 Å", "atoms_with_most_spin": [{"atom": "O72", "spin": 0.86, "from_the_added_atom_angstrom": 2.1, "bonds": "Nb at 2.01, Sc at 2.10 Å"}], "other_minima": [{"uncorrected_energy_over_this_in_hse06_ev": -0.46, "unpaired_electrons": 1, "carriers": "some trapped elsewhere in the film"}, {"uncorrected_energy_over_this_in_hse06_ev": 0.1, "unpaired_electrons": 1}], "unpaired_electrons_tried_in_either_method": [1], "starts": {"HSE06": 4, "r²SCAN": 19}, "largest_force_ev_per_angstrom": 0.022, "relaxed_positions_of_atoms_that_moved_over_0.15_angstrom": {"Nb1": [6.64, 9.31, 2.32], "Nb2": [5.37, 10.03, 7.62], "Nb3": [1.43, 2.34, 8.99], "Nb10": [9.33, 4.57, 4.56], "Nb11": [0.36, 3.3, 5.66], "Nb12": [8.36, 7.48, 4.87], "Nb15": [4.63, 9.72, 11.29], "Nb16": [7.4, 2.95, 9.29], "Nb20": [8.92, 1.94, 2.33], "Nb21": [4.77, 11.37, 4.79], "Nb25": [3.5, 6.94, 8.54], "Nb27": [10.81, 9.41, 7.19], "Nb28": [5.59, 3.26, 1.19], "O30": [0.65, 2.38, 7.2], "O32": [4.44, 7.89, 3.86], "O34": [8.07, 5.93, 3.91], "O35": [5.59, 10.53, 3.3], "O37": [9.76, 11.93, 1.5], "O38": [10.55, 0.82, -1.54], "O40": [9.96, 3.12, 5.73], "O41": [4.37, 2.4, 5.19], "O42": [12.05, 7.72, 10.89], "O43": [4.94, 5.63, 8.77], "O45": [1.92, 0.55, 9.25], "O46": [2.19, 5.8, 11.16], "O50": [5.44, 2.32, 3.14], "O52": [3.09, 11.18, 4.4], "O55": [0.65, 9.4, 3.14], "O56": [3.26, 6.7, 6.49], "O57": [9.61, 3.55, 2.99], "O60": [4.08, 11.43, 7.57], "O61": [8.69, 4.19, 8.57], "O62": [0.96, 2.1, 4.41], "O63": [4.15, 7.28, 10.34], "O66": [10.77, 5.58, 4.35], "O68": [8.18, 9.92, 1.62], "O70": [10.62, 5.97, 9.52], "O71": [6.71, 7.34, 5.91], "O72": [7.85, 2.2, 7.48], "O75": [6.51, 8.13, 10.46], "O76": [-0.79, 1.04, 2.74], "O78": [1.86, 5.96, 8.4], "O82": [5.72, 2.25, 8.67], "O83": [5.78, 5.91, 12.0], "O85": [6.37, 7.41, 2.19], "O87": [3.65, 3.26, 1.4], "O90": [4.88, 8.08, 7.66], "O91": [5.84, 4.62, 2.77], "O93": [11.79, 7.63, 7.41], "O95": [8.14, 1.0, 3.64], "O101": [6.29, 10.22, 12.04], "O102": [7.62, 8.88, 4.05], "Sc105": [8.25, 1.31, 5.62]}}, {"charge": "−2", "unpaired_electrons": 0, "lowest_of_the_charges_tried_at_fermi_levels": "above 1.62 eV", "formation_energy_in_r2scan_ev": 3.23, "correction_included_in_hse06_ev": 0.18, "bonds_of_the_added_Sc": "O at 2.01, O at 2.01, O at 2.05, O at 2.05, O at 2.37, O at 2.57 Å", "unpaired_electrons_tried_in_either_method": [0, 2], "starts": {"HSE06": 2, "r²SCAN": 11}, "largest_force_ev_per_angstrom": 0.032, "relaxed_positions_of_atoms_that_moved_over_0.15_angstrom": {"Nb1": [6.64, 9.28, 2.31], "Nb2": [5.35, 10.02, 7.61], "Nb3": [1.41, 2.34, 9.0], "Nb9": [6.07, 6.22, 10.15], "Nb10": [9.34, 4.57, 4.56], "Nb11": [0.36, 3.29, 5.67], "Nb12": [8.38, 7.47, 4.84], "Nb15": [4.62, 9.73, 11.31], "Nb20": [8.95, 1.92, 2.37], "Nb21": [4.79, 11.38, 4.77], "Nb25": [3.51, 6.95, 8.55], "Nb27": [10.81, 9.4, 7.19], "O30": [0.6, 2.37, 7.21], "O32": [4.47, 7.88, 3.83], "O34": [8.07, 5.92, 3.9], "O35": [5.6, 10.5, 3.31], "O37": [9.76, 11.89, 1.54], "O38": [10.54, 0.82, -1.52], "O39": [3.99, 7.62, 1.25], "O40": [9.98, 3.14, 5.74], "O41": [4.39, 2.39, 5.23], "O42": [12.06, 7.72, 10.9], "O43": [4.95, 5.62, 8.74], "O45": [1.91, 0.55, 9.25], "O46": [2.15, 5.77, 11.2], "O50": [5.43, 2.29, 3.16], "O52": [3.08, 11.17, 4.41], "O55": [0.67, 9.4, 3.14], "O56": [3.27, 6.68, 6.48], "O57": [9.63, 3.56, 3.01], "O60": [4.13, 11.47, 7.66], "O61": [8.66, 4.26, 8.54], "O62": [0.98, 2.09, 4.43], "O63": [4.11, 7.2, 10.35], "O66": [10.77, 5.6, 4.35], "O68": [8.19, 9.87, 1.62], "O70": [10.62, 5.98, 9.53], "O71": [6.7, 7.34, 5.87], "O75": [6.49, 8.11, 10.45], "O76": [-0.74, 1.06, 2.74], "O78": [1.86, 5.97, 8.41], "O79": [6.29, 0.53, 5.69], "O82": [5.58, 2.45, 8.77], "O83": [5.81, 5.96, 12.01], "O85": [6.39, 7.38, 2.19], "O87": [3.69, 3.32, 1.32], "O90": [4.88, 8.07, 7.67], "O93": [11.77, 7.62, 7.41], "O95": [8.19, 0.99, 3.68], "O98": [5.44, 4.05, 6.53], "O101": [6.29, 10.21, 12.05], "O102": [7.63, 8.89, 4.06]}}], "notes_on_the_results": {"warnings": ["A later check found that this learned potential's quench tends to leave Nb₂O₅ too open. We haven't tested how that affects the defects."]}}